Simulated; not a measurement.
{"formula": "MgNb2O4", "space_group": "Pbcm", "property": "relaxed structure and formation energy", "method": {"name": "r²SCAN", "program": "dft", "known_error": "On oxides and halides in our tests, it missed measured formation enthalpies by 0.07 eV per atom and volumes by 1% on average. Its competing phases and elements may have used any of our builds. Put on one zero, their energies agreed within 0.13 meV per atom in nine of ten, but about one magnetic run in fifty ended in another state."}, "notes": ["A learned potential took the relaxation's first steps, and DFT finished it. No distortion of lower symmetry was looked for, except any that an order of spins or orbitals brings, so the crystal may be unstable against one.", "The hull is built from a list of measured and predicted phases of these elements, in the same method. Most of those were relaxed by a learned potential and then loosely by DFT, which in a few left the potential's cell as it was.", "In our tests the cohesive energies of 22 transition metals missed by 0.4 eV per atom on average, and a compound carries its elements' errors in proportion.", "A label such as Nb1 counts that element's sites, in the structure's order.", "The formation energy is relative to hcp Mg, bcc Nb and O₂ molecules.", "The gap in r²SCAN is typically 20 to 30% too narrow, by our tests."], "structure": {"cell": {"a": 4.997, "b": 11.007, "c": 5.773}, "sites": [["Mg", "4d", 0.1876, 0.0034, 0.25], ["Nb", "4c", 0.344, 0.25, 0], ["Nb", "4d", 0.1603, 0.7443, 0.25], ["O", "4d", 0.477, 0.866, 0.25], ["O", "4d", 0.4948, 0.1298, 0.25], ["O", "8e", 0.0082, 0.1267, 0.5032]], "relaxed_in": "r²SCAN", "before_relaxation": {"source": "a guess, made by putting other elements into another crystal's structure, and relaxing or resizing it with learned potentials", "space_group": "Pbcm", "cell": {"a": 5.001, "b": 11.01, "c": 5.78}, "sites": [["Mg", "4d", 0.1897, 0.0034, 0.25], ["Nb", "4c", 0.345, 0.25, 0], ["Nb", "4d", 0.1592, 0.7439, 0.25], ["O", "4d", 0.4777, 0.8656, 0.25], ["O", "4d", 0.4985, 0.1297, 0.25], ["O", "8e", 0.0095, 0.1273, 0.5038]]}}, "values": {"formation_energy_eV_per_atom": -2.714, "energy_above_hull_meV_per_atom": 37, "cohesive_energy_eV_per_atom": 6.42, "band_gap_eV": 1.49, "gap_is_direct": false, "least_direct_gap_eV": 1.77, "density_g_per_cm3": 5.73, "volume_Å3_per_atom": 11.34, "magnetic_order": "none", "dimensions_of_bonding": 3, "is_polar": false, "nearest_neighbours_Å": {"Mg–O": 2.07, "Nb–O": 2.07}, "neighbours": {"Mg": "6 O at 2.07 to 2.24 Å [MgO₆ trigonal prism]", "Nb1": "6 O (2 at 2.10, 2 at 2.12 and 2 at 2.16 Å) and 6 Nb (2 at 2.87, 2 at 2.89 and 2 at 2.90 Å) [NbO₆ trigonal prism]", "Nb2": "6 O at 2.07 to 2.18 Å, 1 Mg at 2.86 Å and 6 Nb (2 at 2.87, 2 at 2.89 and 2 at 2.90 Å) [NbO₆ trigonal prism]", "O1": "3 Nb (1 at 2.07 and 2 at 2.12 Å) and 1 Mg at 2.09 Å", "O2": "1 Mg at 2.07 Å and 3 Nb (2 at 2.10 and 1 at 2.14 Å)", "O3": "3 Nb (1 at 2.13, 1 at 2.16 and 1 at 2.18 Å) and 2 Mg at 2.19 and 2.24 Å"}, "shortest_distances_of_other_pairs_Å": {"Mg–Mg": 3.44}, "lowest_mixture_of_other_formulas": [{"formula": "Mg3Nb6O11", "space_group": "P-3m1", "share_of_atoms": 0.816, "formation_energy_eV_per_atom": -2.684, "structure_is_from": "the Materials Project"}, {"formula": "MgNb2O6", "space_group": "Pbcn", "share_of_atoms": 0.184, "formation_energy_eV_per_atom": -2.993, "structure_is_from": "the Materials Project"}], "energy_above_that_mixture_meV_per_atom": 27}, "notes_on_the_results": {"notes": ["Through its 6 O, Mg shares a face with 1 Nb, edges with 2 Mg and 3 Nb, and corners with 9 Nb. Through its 6 O, Nb1 shares edges with 2 Mg and 6 Nb, and corners with 4 Mg. Through its 6 O, Nb2 shares a face with 1 Mg, edges with 1 Mg and 6 Nb, and corners with 5 Mg.", "The crystal lies 37 meV per atom above another structure of this formula, one from our own calculations in space group Pnnm. That structure has a formation energy of −2.751 eV per atom and 11.1 Å³ per atom, and is listed with 14 atoms in its primitive cell. On its own mesh of k-points, that structure's gap is 1.6 eV in r²SCAN.", "The relaxed crystal is itself among the listed phases, one built by analogy with a form of CaNb₂O₄.", "No moments survive from a start with parallel spins.", "The band gap is indirect, from Γ to a point near k = (0, 0, 0.4). The least direct gap lies at Γ. Here k is in the reciprocal axes of the conventional cell."]}, "run_times": {"relaxation_and_ground_state": ["The learned potential PET-MAD, first guess at the structure, which DFT may not use (28 atoms): 12 s on 4 vCPUs (AMD EPYC).", "r²SCAN single point (28 atoms, 36 k-points, spin-polarised): 23 s on 4 vCPUs (AMD EPYC).", "r²SCAN single point (28 atoms, 120 k-points): 9 s on 16 vCPUs (AMD EPYC).", "r²SCAN relaxation (28 atoms, 36 k-points, 5 steps): 9 s on 16 vCPUs (AMD EPYC).", "r²SCAN single point with band energies (28 atoms, 36 k-points, bands at 71 k-points): 12 s on 16 vCPUs (AMD EPYC).", "r²SCAN single point with band energies, 2 runs (28 atoms, 36 k-points): 15 s (bands at 6 k-points) and 17 s (bands at 14 k-points) on 4 vCPUs (AMD EPYC).", "Together these used 12 vCPU-minutes."]}}